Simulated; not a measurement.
{"formula": "Y3Ni4Ga4", "space_group": "Immm", "property": "relaxed structure and formation energy", "method": {"name": "r²SCAN", "program": "dft", "known_error": "On alloys and other crystals with few anions or none in our tests, it missed measured formation enthalpies by 0.05 eV per atom and volumes by 1.5% on average. Its competing phases and elements may have used any of our builds. Put on one zero, their energies agreed within 0.13 meV per atom in nine of ten, but about one magnetic run in fifty ended in another state."}, "notes": ["A learned potential took the relaxation's first steps, and DFT finished it. No distortion of lower symmetry was looked for, except any that an order of spins or orbitals brings, so the crystal may be unstable against one.", "The hull is built from a list of measured and predicted phases of these elements, in the same method. Most of those were relaxed by a learned potential and then loosely by DFT, which in a few left the potential's cell as it was.", "In our tests the cohesive energies of 22 transition metals missed by 0.4 eV per atom on average, and a compound carries its elements' errors in proportion.", "The states at the Fermi level are averaged over about 0.1 eV.", "A label such as Y1 counts that element's sites, in the structure's order.", "The formation energy is relative to hcp Y (ferromagnetic in r²SCAN, unlike the real metal; the moments lower that metal by about 40 meV per Y atom), ferromagnetic fcc Ni and α-Ga."], "caution": "Some of these results are doubtful; see the notes after them.", "values": {"formation_energy_eV_per_atom": -0.585, "energy_above_hull_meV_per_atom": 57, "cohesive_energy_eV_per_atom": 4.43, "band_gap_eV": 0.0, "states_at_fermi_level_per_eV_per_atom": 0.66, "unenhanced_sommerfeld_coefficient_mJ_per_K2_per_mol_of_atoms": 1.55, "density_g_per_cm3": 6.72, "volume_Å3_per_atom": 17.54, "magnetic_order": "none", "dimensions_of_bonding": 3, "is_polar": false, "nearest_neighbours_Å": {"Ni–Ni": 2.34, "Ni–Ga": 2.36, "Y–Ni": 3.01}, "neighbours": {"Y1": "8 Ni at 3.04 Å and 4 Ga at 3.08 Å", "Y2": "6 Ni (4 at 3.01 and 2 at 3.14 Å) and 8 Ga (4 at 3.07, 2 at 3.13 and 2 at 3.25 Å)", "Ni1": "1 Ni at 2.34 Å, 2 Ga at 2.38 Å and 6 Y (4 at 3.04 and 2 at 3.14 Å)", "Ni2": "5 Ga (1 at 2.36, 2 at 2.40 and 2 at 2.45 Å) and 4 Y at 3.01 Å", "Ga1": "4 Ni (2 at 2.40 and 2 at 2.45 Å), 4 Ga at 2.80 Å and 4 Y (2 at 3.13 and 2 at 3.25 Å) [distorted cuboctahedron]", "Ga2": "3 Ni (1 at 2.36 and 2 at 2.38 Å) and 6 Y (4 at 3.07 and 2 at 3.08 Å)"}, "shortest_distances_of_other_pairs_Å": {"Y–Y": 3.85}, "lowest_mixture_of_other_formulas": [{"formula": "YNiGa", "space_group": "Pnma", "share_of_atoms": 0.545, "formation_energy_eV_per_atom": -0.658, "structure_is_from": "the Materials Project"}, {"formula": "YNi3Ga2", "space_group": "P-62m", "share_of_atoms": 0.273, "formation_energy_eV_per_atom": -0.566, "structure_is_by_analogy": true}, {"formula": "YNiGa2", "space_group": "Cmmm", "share_of_atoms": 0.182, "formation_energy_eV_per_atom": -0.708, "structure_is_by_analogy": true}], "energy_above_that_mixture_meV_per_atom": 57}, "structure": {"cell": {"a": 3.854, "b": 4.068, "c": 24.615}, "sites": [["Y", "2a", 0, 0, 0], ["Y", "4j", 0.5, 0, 0.3517], ["Ni", "4i", 0, 0, 0.4524], ["Ni", "4j", 0.5, 0, 0.1934], ["Ga", "4i", 0, 0, 0.2513], ["Ga", "4j", 0.5, 0, 0.0975]], "relaxed_in": "r²SCAN", "before_relaxation": {"source": "a calculated one from the Alexandria database", "space_group": "Immm", "cell": {"a": 3.828, "b": 4.127, "c": 24.969}, "sites": [["Y", "2a", 0, 0, 0], ["Y", "4j", 0.5, 0, 0.3519], ["Ni", "4i", 0, 0, 0.4521], ["Ni", "4j", 0.5, 0, 0.1926], ["Ga", "4i", 0, 0, 0.2522], ["Ga", "4j", 0.5, 0, 0.097]]}}, "notes_on_the_results": {"notes": ["Another structure of this formula, one from Alexandria in space group Immm too but with its atoms arranged differently, lies 13 meV per atom below the crystal. That structure has a formation energy of −0.598 eV per atom and 17.6 Å³ per atom, and is listed with 11 atoms in its primitive cell. On its own mesh of k-points, that structure's gap is zero in r²SCAN.", "The YNi₃Ga₂ in the mixture lies 14 meV per atom below a measured form, which is in space group P6/mmm (COD 1523637).", "The YNiGa₂ in the mixture lies 14 meV per atom below a measured form, which is in space group Cmcm (COD 1523101).", "No lower state came from starting with parallel or opposed spins."]}, "run_times": {"relaxation_and_ground_state": ["The learned potential PET-OMat, first guess at the structure, which DFT may not use (11 atoms): 10 s on 4 vCPUs (AMD EPYC).", "r²SCAN single point, 6 runs (11 atoms): from 18 s (200 k-points, light settings) to 54 s (200 k-points, spin-polarised, light settings) on 4 vCPUs (Intel Xeon), summing to 3.8 min.", "r²SCAN single point, 5 runs: from 12 s (11 atoms, 560 k-points) to 57 s (22 atoms, 100 k-points, spin-polarised, light settings) on 16 vCPUs (Intel Xeon), summing to 3.5 min.", "r²SCAN relaxation, 2 runs (11 atoms): 8 s (200 k-points, 5 steps) and 29 s (560 k-points, 4 steps) on 16 vCPUs.", "r²SCAN single point with band energies (11 atoms, 240 k-points, bands at 206 k-points): 14 s on 16 vCPUs (Intel Xeon).", "Together these used 85 vCPU-minutes."]}}